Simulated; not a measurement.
{"series": "CH3C(C)(CH3)NH2* → CH3C(C)CH3* + NH2*, on the clean faces of conductors", "what_changes": "the face", "about": "These values are gathered from the members' own records, and the series may have further members that aren't given here. A pair of members is compared in the methods that have both. The methods disagree on it if two put it in opposite orders, each by more than any stated margin, and it's otherwise too close to tell if one is within that margin. Signs are counted likewise. A percentage is null where the mean size is within the margin. Agreement between methods doesn't show that they're right.", "quantities": [{"quantity": "the reaction's energy, in eV", "methods_and_checks": ["Plane-wave PAW DFT. rev-vdW-DF2 made the structures and vibrations, from starts that learned potentials proposed, and r²SCAN+rVV10, optB88-vdW and RPBE are single points on those structures. optB88-vdW is close kin to rev-vdW-DF2, so their agreement shows little, and RPBE has no dispersion, so it binds large fragments too weakly. A star marks what is adsorbed. Each fragment is alone in its cell on a clean face, where a film that grows is crowded and rough. Energies are electronic, with no zero-point energy unless they say so. Against 9 binding energies of H, O and small molecules on Ru, Rh and Ir, derived from measurements, the mean absolute error was 0.33 eV (29% of the mean size) in rev-vdW-DF2, 0.49 (43%) in r²SCAN+rVV10, 0.33 (29%) in optB88-vdW and 0.29 (25%) in RPBE. In rev-vdW-DF2, all of them were too strong. RPBE's error is mostly that of NH₃ and two alkanes, which it binds too weakly or not at all. In rev-vdW-DF2, 7 differences between them of over 0.2 eV (0.61 on average) were 25% off, and 100% had the right sign. So rev-vdW-DF2 missed our pass mark (0.2 eV and 25%, with differences under 50% off and 85% right in sign). Trends between faces are barely tested. No measured case had a halogen, a precursor or a large ligand, or was on Mo or a compound."], "members": [{"member": "Ir(111)", "rev-vdW-DF2": -0.23, "r²SCAN+rVV10": -0.32, "optB88-vdW": -0.21, "RPBE": -0.14}, {"member": "Mo(110)", "rev-vdW-DF2": -0.61, "r²SCAN+rVV10": -0.62, "optB88-vdW": -0.65, "RPBE": -0.59}, {"member": "Ni(111)", "rev-vdW-DF2": -0.17, "r²SCAN+rVV10": -0.26, "optB88-vdW": -0.18, "RPBE": -0.16}, {"member": "Rh(111)", "rev-vdW-DF2": -0.24, "r²SCAN+rVV10": -0.32, "optB88-vdW": -0.25, "RPBE": -0.17}, {"member": "Ru(0001)", "rev-vdW-DF2": -0.39, "r²SCAN+rVV10": -0.44, "optB88-vdW": -0.38, "RPBE": -0.31}, {"member": "W(110)", "rev-vdW-DF2": -0.57, "r²SCAN+rVV10": -0.58, "optB88-vdW": -0.59, "RPBE": -0.51}], "agreement": {"margin": 0.05, "all methods but RPBE": {"on_each_member's_sign": {"agree": 6, "disagree": 0}, "on_each_pair's_order": {"agree": 12, "disagree": 0, "too_close_to_tell": 3}}, "all methods": {"on_each_member's_sign": {"agree": 6, "disagree": 0}, "on_each_pair's_order": {"agree": 11, "disagree": 0, "too_close_to_tell": 4}}, "r²SCAN+rVV10 against rev-vdW-DF2": {"on_each_member's_sign": {"agree": 6, "disagree": 0}, "on_each_pair's_order": {"agree": 13, "disagree": 0, "too_close_to_tell": 2}, "mean_difference": -0.055, "mean_absolute_difference_as_percent_of_the_mean_size": 14.9, "mean_absolute_difference_in_changes_between_members_as_percent_of_their_mean_size": 19.9}, "optB88-vdW against rev-vdW-DF2": {"on_each_member's_sign": {"agree": 6, "disagree": 0}, "on_each_pair's_order": {"agree": 12, "disagree": 0, "too_close_to_tell": 3}, "mean_difference": -0.00833, "mean_absolute_difference_as_percent_of_the_mean_size": 5.0, "mean_absolute_difference_in_changes_between_members_as_percent_of_their_mean_size": 11.6}, "RPBE against rev-vdW-DF2": {"on_each_member's_sign": {"agree": 6, "disagree": 0}, "on_each_pair's_order": {"agree": 11, "disagree": 0, "too_close_to_tell": 4}, "mean_difference": 0.055, "mean_absolute_difference_as_percent_of_the_mean_size": 14.9, "mean_absolute_difference_in_changes_between_members_as_percent_of_their_mean_size": 17.5}}}, {"quantity": "the barrier, as the rise from the reactants to the highest of them, the top and the products, in eV", "methods_and_checks": ["Plane-wave PAW DFT. rev-vdW-DF2 made the structures and vibrations, from starts that learned potentials proposed, and r²SCAN+rVV10, optB88-vdW and RPBE are single points on those structures. optB88-vdW is close kin to rev-vdW-DF2, so their agreement shows little, and RPBE has no dispersion, so it binds large fragments too weakly. A star marks what is adsorbed. Each fragment is alone in its cell on a clean face, where a film that grows is crowded and rough. Energies are electronic, with no zero-point energy unless they say so. Against 15 barriers of small molecules on Ru, Rh, Ir and NiAl, derived from measurements (three are those of functionals that match molecular beams, one of them RPBE), the mean absolute error was 0.41 eV (46% of the mean size) in rev-vdW-DF2, 0.50 (55%) in r²SCAN+rVV10, 0.35 (39%) in optB88-vdW and 0.16 (18%) in RPBE. On average rev-vdW-DF2 put the 7 from the gas 0.56 eV (77%) too low, the 5 splittings on the surface 0.29 eV (31%) too low and the 3 recombinations 0.28 eV (22%) too high. In rev-vdW-DF2, 29 differences between them of over 0.2 eV (0.87 on average) were 58% off, and 86% had the right sign. So rev-vdW-DF2 missed our pass mark (0.2 eV and 25%, with differences under 50% off and 85% right in sign). RPBE met it. Trends between faces are barely tested. No measured case had a halogen, a precursor or a large ligand, or was on Mo or a silicide."], "members": [{"member": "Ir(111)", "rev-vdW-DF2": 0.98, "r²SCAN+rVV10": 1.09, "optB88-vdW": 0.89, "RPBE": 0.89}, {"member": "Mo(110)", "rev-vdW-DF2": 0.64, "r²SCAN+rVV10": 0.64, "optB88-vdW": 0.62, "RPBE": 0.74}, {"member": "Ni(111)", "rev-vdW-DF2": 1.05, "r²SCAN+rVV10": 1.13, "optB88-vdW": 1.06, "RPBE": 1.15}, {"member": "Rh(111)", "rev-vdW-DF2": 1.06, "r²SCAN+rVV10": 1.16, "optB88-vdW": 0.97, "RPBE": 0.96}, {"member": "Ru(0001)", "rev-vdW-DF2": 0.97, "r²SCAN+rVV10": 1.0, "optB88-vdW": 0.95, "RPBE": 1.05}, {"member": "W(110)", "rev-vdW-DF2": 0.83, "r²SCAN+rVV10": 0.83, "optB88-vdW": 0.82, "RPBE": 0.93}], "agreement": {"margin": 0.05, "all methods but RPBE": {"on_each_member's_sign": {"agree": 6, "disagree": 0}, "on_each_pair's_order": {"agree": 11, "disagree": 1, "too_close_to_tell": 3}}, "all methods": {"on_each_member's_sign": {"agree": 6, "disagree": 0}, "on_each_pair's_order": {"agree": 9, "disagree": 2, "too_close_to_tell": 4}}, "r²SCAN+rVV10 against rev-vdW-DF2": {"on_each_member's_sign": {"agree": 6, "disagree": 0}, "on_each_pair's_order": {"agree": 12, "disagree": 0, "too_close_to_tell": 3}, "mean_difference": 0.0533, "mean_absolute_difference_as_percent_of_the_mean_size": 5.8, "mean_absolute_difference_in_changes_between_members_as_percent_of_their_mean_size": 32.5}, "optB88-vdW against rev-vdW-DF2": {"on_each_member's_sign": {"agree": 6, "disagree": 0}, "on_each_pair's_order": {"agree": 12, "disagree": 0, "too_close_to_tell": 3}, "mean_difference": -0.0367, "mean_absolute_difference_as_percent_of_the_mean_size": 4.3, "mean_absolute_difference_in_changes_between_members_as_percent_of_their_mean_size": 26.7}, "RPBE against rev-vdW-DF2": {"on_each_member's_sign": {"agree": 6, "disagree": 0}, "on_each_pair's_order": {"agree": 10, "disagree": 1, "too_close_to_tell": 4}, "mean_difference": 0.0317, "mean_absolute_difference_as_percent_of_the_mean_size": 10.3, "mean_absolute_difference_in_changes_between_members_as_percent_of_their_mean_size": 57.4}}}]}